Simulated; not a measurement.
{"formula": "AgInCl4", "space_group": "P-42c", "property": "relaxed structure and formation energy", "method": {"name": "r²SCAN+rVV10", "program": "dft"}, "notes": ["A learned potential took the relaxation's first steps, and DFT finished it. No distortion of lower symmetry was looked for, except any that an order of spins or orbitals brings, so the crystal may be unstable against one.", "The hull is built from a list of measured and predicted phases of these elements, in the same method. Most of those were relaxed by a learned potential and then loosely by DFT, which in a few left the potential's cell as it was.", "In our tests the cohesive energies of 22 transition metals missed by 0.4 eV per atom on average, and a compound carries its elements' errors in proportion.", "The formation energy is relative to fcc Ag, fcc In and Cl₂ molecules.", "Our list of phases has no other structure of this formula, so none was compared.", "r²SCAN+rVV10 puts Cu's and Ag's filled d levels too high, so such a compound's gap is typically 1 to 2 eV too narrow, and can close."], "structure": {"cell": {"a": 5.374, "c": 11.848}, "sites": [["Ag", "2e", 0, 0, 0], ["In", "2b", 0.5, 0, 0.25], ["Cl", "8n", 0.27, 0.2591, 0.6337]], "relaxed_in": "r²SCAN+rVV10", "before_relaxation": {"source": "a calculated one, made by putting other elements into a structure from the Materials Project or the Crystallography Open Database and relaxing it with the learned potential PET-OMat", "space_group": "P-42c", "cell": {"a": 6.064, "c": 11.298}, "sites": [["Ag", "2e", 0, 0, 0], ["In", "2b", 0.5, 0, 0.25], ["Cl", "8n", 0.2326, 0.2734, 0.6279]]}}, "values": {"formation_energy_eV_per_atom": -1.102, "energy_above_hull_meV_per_atom": 97, "cohesive_energy_eV_per_atom": 2.95, "band_gap_eV": 2.73, "gap_is_direct": true, "least_direct_gap_eV": 2.73, "density_g_per_cm3": 3.54, "volume_Å3_per_atom": 28.51, "magnetic_order": "none", "dimensions_of_bonding": 3, "is_polar": false, "nearest_neighbours_Å": {"In–Cl": 2.38, "Ag–Cl": 2.56}, "neighbours": {"Ag": "4 Cl at 2.56 Å [AgCl₄ tetrahedron, angles 104 to 113°]", "In": "4 Cl at 2.38 Å [InCl₄ tetrahedron, angles 105 to 114°]", "Cl": "1 In at 2.38 Å and 1 Ag at 2.56 Å (In–Cl–Ag 108°)"}, "shortest_distances_of_other_pairs_Å": {"Ag–In": 4.0}, "lowest_mixture_of_other_formulas": [{"formula": "InCl3", "space_group": "C2/m", "share_of_atoms": 0.667, "formation_energy_eV_per_atom": -1.461, "structure_is_by_analogy": true}, {"formula": "AgCl", "space_group": "Fm-3m", "share_of_atoms": 0.333, "formation_energy_eV_per_atom": -0.673, "structure_is_from": "the Materials Project"}], "energy_above_that_mixture_meV_per_atom": 97}, "notes_on_the_results": {"notes": ["Through its 4 Cl, Ag shares corners with 4 In. Through its 4 Cl, In shares corners with 4 Ag.", "No moments survive from a start with parallel spins.", "The band gap is direct, at Γ. The valence bands are as high at M, to within 0.01 eV."], "on_the_method": {"known_error": "On compounds with a large volume per atom in our tests, it missed measured formation enthalpies by 0.06 eV per atom and volumes by 1.7% on average. Its competing phases and elements may have used any of our builds. Put on one zero, their energies agreed within 0.13 meV per atom in nine of ten, but about one magnetic run in fifty ended in another state."}}, "run_times": {"relaxation_and_ground_state": ["The learned potential PET-MAD, first guess at the structure, which DFT may not use (12 atoms): 12 s on 4 vCPUs (AMD EPYC).", "r²SCAN+rVV10 single point, 2 runs (12 atoms): 27 s (128 k-points) and 38 s (36 k-points, spin-polarised) on 4 vCPUs (Intel Xeon).", "r²SCAN+rVV10 relaxation, 2 runs (12 atoms): 22 s (32 k-points, 2 steps) and 43 s (36 k-points, 7 steps) on 4 vCPUs (Intel Xeon).", "r²SCAN+rVV10 single point with band energies, 2 runs (12 atoms, 32 k-points): 23 s (bands at 13 k-points) and 31 s (bands at 26 k-points) on 4 vCPUs (Intel Xeon).", "Together these used 13 vCPU-minutes."]}}